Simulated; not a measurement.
{"formula": "B8O", "space_group": "C2/m", "property": "relaxed structure and formation energy", "method": {"name": "r²SCAN", "program": "dft", "known_error": "On alloys and other crystals with few anions or none in our tests, it missed measured formation enthalpies by 0.05 eV per atom and volumes by 1.5% on average. Its competing phases and elements may have used any of our builds. Put on one zero, their energies agreed within 0.13 meV per atom in nine of ten, but about one magnetic run in fifty ended in another state."}, "notes": ["A learned potential took the relaxation's first steps, and DFT finished it. No distortion of lower symmetry was looked for, except any that an order of spins or orbitals brings, so the crystal may be unstable against one.", "The hull is built from a list of measured and predicted phases of these elements, in the same method. Most of those were relaxed by a learned potential and then loosely by DFT, which in a few left the potential's cell as it was.", "A label such as B1 counts that element's sites, in the structure's order.", "The formation energy is relative to α-rhombohedral B and O₂ molecules.", "The gap in r²SCAN is typically 20 to 30% too narrow, by our tests."], "caution": "Some of these results are doubtful; see the notes after them.", "structure": {"cell": {"a": 14.73, "b": 10.578, "c": 5.125, "beta": 92.62}, "sites": [["B", "4i", 0.0006, 0, 0.3353], ["B", "4i", 0.1058, 0, 0.8588], ["B", "4i", 0.3989, 0, 0.1227], ["B", "4i", 0.4998, 0, 0.6645], ["B", "8j", 0.031, 0.1307, 0.8576], ["B", "8j", 0.0307, 0.3682, 0.8593], ["B", "8j", 0.0836, 0.4168, 0.1685], ["B", "8j", 0.0857, 0.0833, 0.1616], ["B", "8j", 0.149, 0.2488, 0.6216], ["B", "8j", 0.1662, 0.1675, 0.3301], ["B", "8j", 0.1677, 0.3368, 0.3302], ["B", "8j", 0.2147, 0.1088, 0.6409], ["B", "8j", 0.2202, 0.382, 0.6402], ["B", "8j", 0.2493, 0.2462, 0.8355], ["O", "4i", 0.309, 0, 0.2363], ["O", "8j", 0.0597, 0.2499, 0.7387]], "relaxed_in": "r²SCAN", "before_relaxation": {"source": "a calculated one from the Materials Project", "space_group": "C2/m", "cell": {"a": 14.782, "b": 10.617, "c": 5.142, "beta": 92.63}, "sites": [["B", "4i", 0.0001, 0, 0.3353], ["B", "4i", 0.1063, 0, 0.8599], ["B", "4i", 0.3992, 0, 0.1226], ["B", "4i", 0.4996, 0, 0.6645], ["B", "8j", 0.0313, 0.1305, 0.8584], ["B", "8j", 0.0307, 0.3686, 0.8599], ["B", "8j", 0.0836, 0.4168, 0.1689], ["B", "8j", 0.0854, 0.083, 0.163], ["B", "8j", 0.1494, 0.2486, 0.6224], ["B", "8j", 0.1661, 0.1669, 0.3314], ["B", "8j", 0.1675, 0.3362, 0.33], ["B", "8j", 0.215, 0.1086, 0.6425], ["B", "8j", 0.2202, 0.3819, 0.6388], ["B", "8j", 0.2497, 0.2466, 0.8355], ["O", "4i", 0.3096, 0, 0.2391], ["O", "8j", 0.0603, 0.2498, 0.741]]}}, "values": {"formation_energy_eV_per_atom": -0.562, "energy_above_hull_meV_per_atom": 23, "cohesive_energy_eV_per_atom": 6.38, "band_gap_eV": 2.59, "density_g_per_cm3": 2.56, "volume_Å3_per_atom": 7.39, "magnetic_order": "none", "dimensions_of_bonding": 3, "is_polar": false, "nearest_neighbours_Å": {"B–O": 1.47, "B–B": 1.69}, "neighbours": {"B1, B4, B7, B8, B10, B11 and B14": "6 B at 1.69 to 1.82 Å", "B2 and B12": "5 B at 1.77 to 1.82 Å", "B3, B5, B6, B9 and B13": "1 O at 1.47 Å and 5 B at 1.74 to 1.81 Å", "O1 and O2": "3 B at 1.47 Å"}, "lowest_mixture_of_other_formulas": [{"formula": "B6O", "space_group": "R-3m", "share_of_atoms": 0.778, "formation_energy_eV_per_atom": -0.753, "structure_is_from": "the Materials Project"}, {"formula": "B", "share_of_atoms": 0.222}], "energy_above_that_mixture_meV_per_atom": 23}, "notes_on_the_results": {"notes": ["Another structure of this formula, one from the Materials Project in space group Cm, lies 4 meV per atom below the crystal, which counts as a tie, and has nearly the same volume.", "No moments survive from a start with parallel spins.", "Whether the band gap is direct is left open, since the calculated cell is nearly 4 copies of a smaller one, whose bands it folds together."]}, "run_times": {"relaxation_and_ground_state": ["The learned potential PET-MAD, first guess at the structure, which DFT may not use (54 atoms): 15 s on 4 vCPUs (Intel Xeon).", "r²SCAN single point, 2 runs (54 atoms): 10 s (30 k-points, spin-polarised) and 10 s (96 k-points) on 16 vCPUs (AMD EPYC).", "r²SCAN relaxation (54 atoms, 30 k-points, 6 steps): 13 s on 16 vCPUs (AMD EPYC).", "r²SCAN single point with band energies, 3 runs (54 atoms, 30 k-points): from 9 s (bands at 23 k-points) to 12 s (bands at 43 k-points) on 16 vCPUs, summing to 33 s.", "Together these used 19 vCPU-minutes."]}}